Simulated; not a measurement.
{"formula": "CsGeI3", "space_group": "R3m", "property": "piezoelectric response", "method": {"name": "r²SCAN+rVV10, from the Berry phases and stresses of strained cells, the Born charges and the vibrations at Γ, at 0 K, with the response to a field in r²SCAN", "program": "dft", "known_error": "In our tests of r²SCAN on three crystals like wurtzite, d₃₃ was 2 to 20% from the measured one, and a soft crystal's coefficients, or those whose electrons' and atoms' parts largely cancel, can be much further off."}, "notes": ["The coefficients are the independent ones of one domain, in Voigt's notation, with x along a and y in the plane of a and b. e is for a held strain, and d for a free crystal. Both change sign in the inverted crystal.", "The values leave out spin–orbit coupling."], "caution": "The crystal's structure or ground state is in some doubt; see the notes after the results.", "values": {"largest_longitudinal_e_C_per_m2": 0.74, "largest_longitudinal_d_pC_per_N": 32.5, "largest_shear_d_pC_per_N": 54.8, "size_of_hydrostatic_d_pC_per_N": 33.3, "largest_longitudinal_g_mV_m_per_N": 210, "largest_thickness_coupling_k2_percent": 13.9, "largest_shear_thickness_coupling_k2_percent": 14.5, "largest_clamped_film_e31f_C_per_m2": 0.2, "largest_harvesting_figure_GPa": 0.23, "e_C_per_m2": {"e15": -0.5, "e22": 0.15, "e31": -0.29, "e33": -0.64}, "d_pC_per_N": {"d15": -54.7, "d22": 1.2, "d31": -1.0, "d33": -31.3}, "elastic_constants_GPa": {"C11": 29.7, "C12": 8.6, "C13": 8.0, "C33": 20.1, "C44": 9.0, "C14": 2.3}}, "structure": {"cell": {"a": 8.323, "c": 10.508}, "sites": [["Cs", "3a", 0, 0, 0], ["Ge", "3a", 0, 0, 0.4681], ["I", "9b", 0.1657, 0.8343, 0.3367]], "relaxed_in": "r²SCAN+rVV10", "starting_structure": "a measured one from the Crystallography Open Database"}, "ground_state": {"method": "r²SCAN+rVV10", "program": "dft", "energy_above_hull_meV_per_atom": 0, "magnetic_order": "none"}, "notes_on_the_results": {"notes": ["The longitudinal e is largest in size along (x, y, z) = (0.00, −0.67, 0.74), at −0.74 C/m². Of that, +0.20 comes from the electrons with the atoms held, and −0.94 from the atoms' shifts, to which the vibration at 111 cm⁻¹ (59% Ge and 41% I, by kinetic energy) gives −0.50.", "A plate's most nearly longitudinal thickness vibration has a coupling k² of up to 13.9%, with the plate's normal along c. Along it, the static permittivity with the cell held is 14.5, and the stiffness against stretching is 20 GPa. A shear thickness vibration's k² is up to 14.5%, with the normal along (x, y, z) = (0.00, 0.99, 0.15). Its motion is along (x, y, z) = (0.00, −0.01, 1.00), with an e of 0.50 C/m² in size and a stiffness at zero field of 9.3 GPa. The static permittivity along that normal is 18.2.", "In a film that its substrate holds in the plane, the transverse coefficient e₃₁,f, which is the charge on its faces for a stretch in the plane, is up to 0.20 C/m² in size, with the film's normal along (x, y, z) = (0.00, 0.74, 0.67). With that normal, e₃₁,f is +0.20 C/m² for a stretch along (x, y, z) = (0.00, −0.67, 0.74), against −0.02 for one across that. Of the +0.20, −0.20 comes from the electrons with the atoms held, and +0.40 from the atoms' shifts, to which the vibration at 111 cm⁻¹ (59% Ge and 41% I, by kinetic energy) gives +0.59. The harvesting figure e₃₁,f²/ε is up to 0.23 GPa, with the normal along (x, y, z) = (0.00, 0.73, 0.69), where the film's relative permittivity is 19.0.", "In size, the largest longitudinal d is 32.5 pC/N, along (x, y, z) = (0.00, −0.51, 0.86). The largest voltage coefficient g of a plate with electrodes on its faces, which is d over the free crystal's permittivity, both along its normal, is 210 mV m/N, along c. The largest shear coefficient of any cut is 54.8 pC/N in size, with the field along any direction normal to c, and the shear in a plane that contains the field. The hydrostatic coefficient, which is the polarisation that an equal pressure on all sides gives, is 33.3 pC/N in size. For a field along the polar axis, in whichever sense gives the larger result, the least of the three principal strain coefficients is 1.0 pC/N, so the crystal swells in every direction.", "The remaining notes are on the crystal's structure and ground state.", "At its size, the gap in r²SCAN+rVV10 is typically 20 to 40% too narrow, by our tests, and can be under half the real one."]}, "run_times": {"this_property": ["r²SCAN+rVV10 finite-difference Γ-point phonons with their ground state (5 atoms, 108 k-points): 28 s on 16 vCPUs (AMD EPYC).", "r²SCAN DFPT permittivity and Born charges with their ground state (5 atoms, 108 k-points, 256-point k-mesh for the density and further k-points of its own for the field's response): 2.4 min on 4 vCPUs (AMD EPYC).", "r²SCAN+rVV10 single point with Berry-phase polarisation (5 atoms, 8×8×8 k-mesh): 20 s on 4 vCPUs (AMD EPYC).", "r²SCAN+rVV10 single point with Berry-phase polarisation, 4 runs (5 atoms, 8×8×8 k-mesh): 13 to 15 s each on 16 vCPUs (AMD EPYC), summing to 58 s.", "Together these used 34 vCPU-minutes."]}}